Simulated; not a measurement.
{"formula": "Ca3N2", "space_group": "R-3c", "property": "point defect", "of": {"defect": "P on N's site"}, "method": {"name": "r²SCAN supercell at one k-point, searched from several starting structures in PBEsol, relaxed in VASP, given its energies by single points in our DFT code, corrected for its size, and set against HSE06's band edges", "program": "VASP 6.6.1 for the supercells' structures, with our DFT code for their energies, our DFT code for the band edges and the permittivity, and pydefect 0.10.1 for the correction", "known_error": "This sort of defect wasn't checked systematically, but donors' levels deeper than 0.1 eV were 0.4 eV from measured ones on average, and anion vacancies' 0.6 eV, and localised holes were up to 0.8 eV too deep; formation energies were 0.5 eV off for Schottky and Frenkel pairs, nearly all in halides, and a like calculation of neutral oxygen vacancies was 0.8 eV off. All those tests but the oxygen vacancies' had VASP's energies for the supercells, and not our DFT code's. The cells weren't relaxed again in our DFT code, which would usually change the energies only slightly."}, "notes": ["Charges from +4 to −2 were calculated, in a supercell of 60 atoms whose images lie 10.9 Å apart. There, at one mean-value k-point, away from Γ, VASP relaxed 23 defect structures with PBEsol, and then, with r²SCAN, the best at each charge that the defect held. A relaxation stops, often at its first step in the second functional, once it is predicted to gain under 4 meV more in the first or 8 meV in the second, and that gain is counted. One that runs out of steps may have up to 50 meV left. The size correction (after Kumagai and Oba) uses a static permittivity of 13 to 20 by axis.", "N₂ is taken as no richer than at 1000 K and 1 bar, and all else is at 0 K.", "The remaining notes are on the crystal's structure and ground state.", "A real form can lie above another if it is made at high pressure or temperature. DFT can also misrank two forms, as r²SCAN puts rutile above anatase, and hcp Co above bcc.", "The gap in r²SCAN is typically 20 to 30% too narrow, by our tests."], "caution": "Some of these results are doubtful; see the notes after them.", "structure": {"cell": {"a": 6.162, "c": 16.507}, "sites": [["Ca", "18e", 0.2991, 0, 0.25], ["N", "12c", 0, 0, 0.1461]], "relaxed_in": "r²SCAN", "starting_structure": "a calculated one from the Materials Project"}, "values": {"host_band_gap_eV": 1.72, "stable_charges": null, "transition_levels": [{"charges": "+1/0", "above_valence_band_eV": null, "below_conduction_band_eV": null}], "formation_energy_with_fermi_level_at_valence_band_top_eV": {"+2": null, "+1": 1.13, "0": 1.35}, "formation_energy_with_fermi_level_in_mid_gap_eV": 1.35, "growth_for_these_energies": {"favours_the_defect": "most", "chemical_potentials_from_elements_at_0_K_eV": {"P": -2.8, "N": -1.24}, "in_equilibrium_with": ["solid Ca₃PN (structure by analogy)"]}, "unpaired_electrons": {"+1": 1, "0": 0}}, "ground_state": {"method": "r²SCAN", "program": "our DFT code", "energy_above_hull_meV_per_atom": 17, "magnetic_order": "none"}, "notes_on_the_results": {"notes": ["Aligned by the mean electrostatic potential, HSE06's valence-band top lies 0.50 eV below r²SCAN's, and its conduction-band bottom 0.01 eV above r²SCAN's, whose gap is 1.21 eV with the supercell's settings. Unless it is said below, a deep level stays put while those edges move, so its depth changes by that edge's shift.", "The formation energies and levels are from single points in our DFT code with r²SCAN, at the same k-point, on the structures that VASP relaxed: the perfect cell's and the defect's at charges of +4, +3, +2, +1 and 0, and also as the trapped hole distorts it. The elements' energies are our DFT code's too, as the chemical potentials are. The structures, the spins, the orbitals that decide which states count and the relaxation that follows a capture are VASP's. So are r²SCAN's own gap and band edges above.", "At the level (+1/0) the hole is localised on a single N (one with 6 Ca neighbours), though it is at the point of spreading. Its energy is taken from the orbital that it empties, in the distorted cell with that orbital filled, since r²SCAN would spread it out, and moves with the valence-band top from r²SCAN to HSE06. In our tests holes that spread this far over their neighbours came out 0.2 to 0.3 eV too deep in a cell of the usual size.", "At a charge of 0, it has 6 Ca at 2.65 to 2.92 Å, where N had 6 Ca at 2.40 to 2.52 Å, and lies 0.4 Å off the site. At a charge of +1 the defect has the localised hole. 40% of its orbital is on one N, with 19% in all on two more N, up to 4.6 Å away. The first N's 6 bonds to Ca, of 2.33 to 2.53 Å, lengthen by between 0.00 and 0.07 Å.", "At a charge of +2 it or the atoms near it can rearrange, but the best such structure that was found didn't come out stable: it has 1 N at 1.91 Å and 3 Ca at 2.63 Å, where N had 6 Ca at 2.40 to 2.52 Å (of which 3 Ca are now 2.89 Å away), and lies 0.7 Å off the site, and one N atom has moved 0.8 Å towards the defect's site.", "The following capture's numbers are only for information, and aren't settled, since the carrier is loosely trapped, and in GaN such a one's emission came out 0.8 eV too low. At a charge of +1 the defect can capture an electron from the conduction-band bottom, which frees 1.50 eV. The atoms then move, by 1.8 amu^½ Å in mass-weighted distance, and give 0.28 eV to phonons, so the emission peaks at 1.22 eV. Of that relaxation, 0.16 eV is the correction for the cell's size, mostly for the ions' polarisation beyond it. The motion and its forces are only those within the cell. By the forces that set off that motion, the phonons' mean energy is 44 meV, and so the Huang–Rhys factor is 6.4. That makes the band 0.26 eV wide at half its height in the cold, and 0.32 eV at 300 K. The two states' parabolas cross 1.3 eV up, which is the classical barrier to capture without light. Any error in HSE06's gap passes into these energies.", "At a charge of +1 the hole is no deeper than so loose a carrier can come out too deep, so it may not be localised at all. An electron that might trap itself beside it wasn't sought. Only the nearest neighbours are listed, so longer bonds may be left out.", "With two or more holes, this defect may have a lower structure than the search found, since the atoms around it can then bond or move in more ways than were tried. So the values that this is likeliest to change aren't given, and the others are for the structures that were found.", "The remaining notes are on the crystal's structure and ground state.", "The crystal lies 17 meV per atom above another structure of this formula, one from the Materials Project in space group Ia-3."]}, "run_times": {"this_property": ["Our DFT code, r²SCAN single point (10 atoms, 4×4×4 k-mesh): 5 s on 4 vCPUs (Intel Xeon 6975P-C).", "Our DFT code, HSE06 single point with band energies (10 atoms, 108 k-points, bands at 1 k-point): 48 s on 16 vCPUs (Intel Xeon).", "Our DFT code, r²SCAN single point with band energies (10 atoms, 100 k-points, bands at 4 k-points): 6 s on 4 vCPUs (Intel Xeon).", "Our DFT code, r²SCAN DFPT Γ-point phonons, permittivity and Born charges with their ground state (10 atoms, 5×5×5 k-mesh, further k-points of its own for the field's response): 27 s on 16 vCPUs (AMD EPYC).", "pydefect, finite-size charge corrections, 30 runs: 2 to 4 s each on 4 vCPUs, summing to 74 s.", "Our DFT code, r²SCAN single point, 7 runs (60 atoms, 1 k-point): from 19 s to 56 s (spin-polarised, charged cell) on 4 vCPUs (Intel Xeon), summing to 4.0 min.", "Our DFT code, r²SCAN single point with band energies (10 atoms, 100 k-points, bands at 16 k-points): 8 s on 4 vCPUs (Intel Xeon).", "Its runs, timed or not, include those on the perfect crystal, and any on an element, but not those behind its hull of competing phases."]}}